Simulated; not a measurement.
{"formula": "La3Ag2Zn2Si4", "space_group": "Immm", "property": "relaxed structure and formation energy", "method": {"name": "r²SCAN", "program": "dft", "known_error": "On alloys and other crystals with few anions or none in our tests, it missed measured formation enthalpies by 0.05 eV per atom and volumes by 1.5% on average. Its competing phases and elements may have used any of our builds. Put on one zero, their energies agreed within 0.13 meV per atom in nine of ten, but about one magnetic run in fifty ended in another state."}, "notes": ["A learned potential took the relaxation's first steps, and DFT finished it. No distortion of lower symmetry was looked for, except any that an order of spins or orbitals brings, so the crystal may be unstable against one.", "The hull is built from a list of measured and predicted phases of these elements, in the same method. Most of those were relaxed by a learned potential and then loosely by DFT, which in a few left the potential's cell as it was.", "In our tests the cohesive energies of 22 transition metals missed by 0.4 eV per atom on average, and a compound carries its elements' errors in proportion.", "The states at the Fermi level are averaged over about 0.1 eV.", "A label such as La1 counts that element's sites, in the structure's order.", "The formation energy is relative to double hcp La, fcc Ag, hcp Zn and diamond Si.", "Our list of phases has no other structure of this formula, so none was compared."], "values": {"formation_energy_eV_per_atom": -0.614, "energy_above_hull_meV_per_atom": 19, "cohesive_energy_eV_per_atom": 4.17, "band_gap_eV": 0.0, "states_at_fermi_level_per_eV_per_atom": 0.48, "unenhanced_sommerfeld_coefficient_mJ_per_K2_per_mol_of_atoms": 1.13, "density_g_per_cm3": 6.23, "volume_Å3_per_atom": 21.22, "magnetic_order": "none", "dimensions_of_bonding": 3, "is_polar": false, "nearest_neighbours_Å": {"Si–Si": 2.38, "Zn–Si": 2.39, "Ag–Si": 2.61, "La–Zn": 3.22, "La–Si": 3.24}, "neighbours": {"La1": "4 Zn at 3.22 Å and 8 Si at 3.27 Å", "La2": "6 Si (4 at 3.24 and 2 at 3.31 Å), 4 Zn at 3.32 Å and 4 Ag (2 at 3.37 and 2 at 3.39 Å)", "Ag": "4 Si (2 at 2.61 and 2 at 2.66 Å), 4 Ag at 3.05 Å and 4 La (2 at 3.37 and 2 at 3.39 Å)", "Zn": "3 Si (1 at 2.39 and 2 at 2.43 Å) and 6 La (2 at 3.22 and 4 at 3.32 Å)", "Si1": "1 Si at 2.38 Å, 2 Zn at 2.43 Å and 6 La (4 at 3.27 and 2 at 3.31 Å)", "Si2": "1 Zn at 2.39 Å, 4 Ag (2 at 2.61 and 2 at 2.66 Å) and 4 La at 3.24 Å"}, "lowest_mixture_of_other_formulas": [{"formula": "La3Zn2Si4", "space_group": "C2/m", "share_of_atoms": 0.818, "formation_energy_eV_per_atom": -0.773, "structure_is_from": "Alexandria"}, {"formula": "Ag", "share_of_atoms": 0.182}], "energy_above_that_mixture_meV_per_atom": 19}, "structure": {"cell": {"a": 4.259, "b": 4.366, "c": 25.108}, "sites": [["La", "2a", 0, 0, 0], ["La", "4j", 0.5, 0, 0.1463], ["Ag", "4i", 0, 0, 0.2502], ["Zn", "4j", 0.5, 0, 0.4056], ["Si", "4i", 0, 0, 0.4527], ["Si", "4j", 0.5, 0, 0.3104]], "relaxed_in": "r²SCAN", "before_relaxation": {"source": "a calculated one, made by putting other elements into a structure from the Materials Project or the Crystallography Open Database and relaxing it with the learned potential PET-OMat", "space_group": "Immm", "cell": {"a": 4.261, "b": 4.355, "c": 25.284}, "sites": [["La", "2a", 0, 0, 0], ["La", "4j", 0.5, 0, 0.1454], ["Ag", "4i", 0, 0, 0.25], ["Zn", "4j", 0.5, 0, 0.4056], ["Si", "4i", 0, 0, 0.4527], ["Si", "4j", 0.5, 0, 0.3105]]}}, "notes_on_the_results": {"notes": ["Weak moments appear on a coarse mesh of k-points, but the finest leaves only a net 0.32 μB in its cell of 11 atoms, which counts as a trace."]}, "run_times": {"relaxation_and_ground_state": ["The learned potential PET-MAD, first guess at the structure, which DFT may not use (11 atoms): 12 s on 4 vCPUs (Intel Xeon).", "r²SCAN single point, 7 runs (11 atoms): from 9 s (128 k-points, light settings) to 2.0 min (400 k-points, spin-polarised) on 4 vCPUs, summing to 3.6 min.", "r²SCAN single point, 6 runs (spin-polarised, light settings): from 14 s (11 atoms, 200 k-points) to 61 s (22 atoms, 100 k-points) on 16 vCPUs (AMD EPYC), summing to 3.8 min.", "r²SCAN relaxation (11 atoms, 200 k-points, spin-polarised, 5 steps): 26 s on 16 vCPUs (AMD EPYC).", "r²SCAN single point with band energies (11 atoms, 200 k-points, bands at 171 k-points): 31 s on 4 vCPUs (Intel Xeon 6975P-C).", "Together these used 84 vCPU-minutes."]}}